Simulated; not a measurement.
{"formula": "LiGaTe2", "space_group": "I-42d", "property": "relaxed structure and ground state", "method": {"name": "MS2", "program": "VASP 6.6.1", "in_general": "The crystal is relaxed with density functional theory in VASP, a plane-wave PAW code, using MS2, a meta-GGA functional, with spin. DFT starts from a learned potential's guess (PET-MAD or PET-OMat) where that lies near the starting structure, and from the starting structure too where the guess goes far. A few collinear magnetic orders are tried wherever a moment survives, and the relaxation keeps the starting symmetry unless such an order lowers it. All this is at 0 K, for perfectly ordered crystals, without zero-point energy, spin–orbit coupling, a Hubbard U or long-range dispersion forces. VASP gives the energies, forces and stresses, and our own optimiser moves the atoms and the cell, with the stress corrected for the finite cutoff. In our tests, runs on one structure settled in states up to 0.17 eV per atom apart, and volumes were up to 8% too small.", "caveats": ["Spin–orbit coupling, which is left out, may narrow this gap. In our tests on 257 tellurides, pooled over methods from PBE and r²SCAN to hybrids and G₀W₀, it took 0.2 eV off the gap in the median, and up to 0.6."]}, "structure": {"cell": {"a": 6.329, "c": 11.849}, "sites": [["Li", "4a", 0, 0, 0], ["Ga", "4b", 0, 0, 0.5], ["Te", "8d", 0.2664, 0.25, 0.125]], "relaxed_in": "MS2", "starting_structure": "a calculated one from the Materials Project", "before_relaxation": {"space_group": "I-42d", "cell": {"a": 6.357, "c": 11.859}, "sites": [["Li", "4a", 0, 0, 0], ["Ga", "4b", 0, 0, 0.5], ["Te", "8d", 0.2661, 0.25, 0.125]]}}, "values": {"volume_Å3_per_atom": 29.66, "density_g_per_cm3": 4.64, "formation_energy_eV_per_atom": -0.649, "band_gap_eV": 2.04, "least_direct_gap_eV": 2.15, "magnetic_order": "none"}, "notes_on_the_results": {"notes": ["Relaxed LiGaTe₂: space group I-42d, 8 atoms in the primitive cell, 29.66 Å³ per atom, 4.64 g/cm³", "Neighbours: Li has 4 Te at 2.75 Å [LiTe₄ tetrahedron, angles 107 to 115°]. Ga has 4 Te at 2.62 Å [GaTe₄ tetrahedron]. Te has 2 Ga at 2.62 Å and 2 Li at 2.75 Å.", "Formation energy: −0.649 eV per atom, from bcc Li (space group Im-3m), α-Ga (space group Cmce) and trigonal Te (space group P3_121).", "Magnetism: no moments survive from a start with parallel spins.", "Band gap (MS2): 2.04 eV, indirect, from Γ to the zone-boundary point k = (0, 0, 1). The least direct gap is 2.15 eV, at Γ. Spin–orbit coupling, which is left out, may narrow this gap. In our tests on 257 tellurides, pooled over methods from PBE and r²SCAN to hybrids and G₀W₀, it took 0.2 eV off the gap in the median, and up to 0.6. Here k is in the reciprocal axes of the conventional cell."]}, "run_times": {"this_calculation": ["VASP, MS2 single point, 2 runs (8 atoms): 3.1 min (3×3×3 k-mesh, spin-polarised, light settings) and 4.2 min (5×5×5 k-mesh) on 4 vCPUs (AMD EPYC).", "The learned potential PET-OMat, finite-difference Hessian to precondition DFT's relaxation (8 atoms): 14 s on 4 vCPUs (Intel Xeon).", "VASP, MS2 relaxation (8 atoms, 3×3×3 k-mesh, 3 steps): 5.0 min on 16 vCPUs (AMD EPYC).", "VASP, MS2 single point with band energies (8 atoms, 36 k-points, bands at 76 k-points): 5.9 min on 16 vCPUs (AMD EPYC).", "Together these used 3.4 vCPU-hours."]}}